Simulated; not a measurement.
{"formula": "Ba10N5Cl4F", "space_group": "R-3m", "property": "relaxed structure and formation energy", "method": {"name": "r²SCAN+rVV10", "program": "dft"}, "notes": ["A learned potential took the relaxation's first steps, and DFT finished it. No distortion of lower symmetry was looked for, except any that an order of spins or orbitals brings, so the crystal may be unstable against one.", "The hull is built from a list of measured and predicted phases of these elements, in the same method. Most of those were relaxed by a learned potential and then loosely by DFT, which in a few left the potential's cell as it was.", "A label such as Ba1 counts that element's sites, in the structure's order.", "The formation energy is relative to bcc Ba, N₂ molecules, Cl₂ molecules and F₂ molecules.", "Our list of phases has no other structure of this formula, so none was compared.", "The gap in r²SCAN+rVV10 is typically 20 to 30% too narrow, by our tests."], "structure": {"cell": {"a": 4.055, "c": 110.679}, "sites": [["Ba", "6c", 0, 0, 0.0555], ["Ba", "6c", 0, 0, 0.151], ["Ba", "6c", 0, 0, 0.2512], ["Ba", "6c", 0, 0, 0.3467], ["Ba", "6c", 0, 0, 0.4576], ["N", "3a", 0, 0, 0], ["N", "6c", 0, 0, 0.1957], ["N", "6c", 0, 0, 0.4021], ["Cl", "6c", 0, 0, 0.1032], ["Cl", "6c", 0, 0, 0.2989], ["F", "3b", 0, 0, 0.5]], "relaxed_in": "r²SCAN+rVV10", "before_relaxation": {"source": "a guess, made by putting other elements into another crystal's structure, and relaxing or resizing it with learned potentials", "space_group": "R-3m", "cell": {"a": 4.096, "c": 111.242}, "sites": [["Ba", "6c", 0, 0, 0.0553], ["Ba", "6c", 0, 0, 0.1502], ["Ba", "6c", 0, 0, 0.2516], ["Ba", "6c", 0, 0, 0.3465], ["Ba", "6c", 0, 0, 0.457], ["N", "3a", 0, 0, 0], ["N", "6c", 0, 0, 0.1965], ["N", "6c", 0, 0, 0.4018], ["Cl", "6c", 0, 0, 0.1026], ["Cl", "6c", 0, 0, 0.2991], ["F", "3b", 0, 0, 0.5]]}}, "values": {"formation_energy_eV_per_atom": -1.735, "energy_above_hull_meV_per_atom": 1, "cohesive_energy_eV_per_atom": 4.35, "band_gap_eV": 1.13, "gap_is_direct": true, "least_direct_gap_eV": 1.13, "density_g_per_cm3": 5.07, "volume_Å3_per_atom": 26.27, "magnetic_order": "none", "dimensions_of_bonding": 3, "is_polar": false, "nearest_neighbours_Å": {"Ba–N": 2.77, "Ba–F": 2.91, "Ba–Cl": 3.3}, "neighbours": {"Ba1, Ba3, Ba4 and Ba5": "3 N at 2.77 Å and 3 Cl at 3.30 Å [BaN₃Cl₃ octahedron, angles 76 to 94°]", "Ba2": "3 N at 2.77 Å and 3 F at 2.91 Å [BaN₃F₃ octahedron]", "N1, N2 and N3": "6 Ba at 2.77 Å", "Cl1 and Cl2": "6 Ba at 3.30 Å", "F": "6 Ba at 2.91 Å"}, "shortest_distances_of_other_pairs_Å": {"Ba–Ba": 3.77}, "lowest_mixture_of_other_formulas": [{"formula": "Ba2NCl", "space_group": "R-3m", "share_of_atoms": 0.8, "formation_energy_eV_per_atom": -1.664, "structure_is_from": "the Materials Project"}, {"formula": "Ba2NF", "space_group": "R-3m", "share_of_atoms": 0.2, "formation_energy_eV_per_atom": -2.027, "structure_is_from": "the Materials Project"}], "energy_above_that_mixture_meV_per_atom": 1}, "notes_on_the_results": {"notes": ["Through their 3 N and 3 Cl, Ba1 and Ba3 to Ba5 each share edges with 12 Ba, and corners with 6 Ba (Ba–N/Cl–Ba 180°). Through its 3 N and 3 F, Ba2 shares edges with 12 Ba, and corners with 6 Ba (Ba–N/F–Ba 180°).", "The relaxed crystal is itself among the listed phases, one built by analogy with a form of Ba₁₀N₅BrCl₄.", "No moments survive from a start with parallel spins.", "The band gap is direct, at the zone-boundary point k = (0, 0.5, 1). Here k is in the reciprocal axes of the conventional cell."], "on_the_method": {"known_error": "On compounds with a large volume per atom in our tests, it missed measured formation enthalpies by 0.06 eV per atom and volumes by 1.7% on average. Its competing phases and elements may have used any of our builds. Put on one zero, their energies agreed within 0.13 meV per atom in nine of ten, but about one magnetic run in fifty ended in another state."}}, "run_times": {"relaxation_and_ground_state": ["The learned potential PET-MAD, first guess at the structure, which DFT may not use (20 atoms): 13 s on 4 vCPUs (AMD EPYC).", "r²SCAN+rVV10 single point, 2 runs (20 atoms): 5 s (100 k-points) and 10 s (49 k-points, spin-polarised) on 16 vCPUs (AMD EPYC).", "r²SCAN+rVV10 relaxation (20 atoms, 49 k-points, 5 steps): 26 s on 16 vCPUs (Intel Xeon).", "r²SCAN+rVV10 single point with band energies, 2 runs (20 atoms, 49 k-points): 6 s (bands at 19 k-points) and 6 s (bands at 10 k-points) on 16 vCPUs (AMD EPYC).", "Together these used 15 vCPU-minutes."]}}